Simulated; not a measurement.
{"formula": "Hf2CoSi2", "space_group": "C2/m", "property": "Bader charges", "method": {"name": "r²SCAN, with Bader's analysis of the density", "program": "our DFT code", "known_error": "In our tests on over 100 crystals, our DFT code's and VASP's mean charges of an element differed by 0.01 e in the median, and by about 0.3 e at most, in perchlorates, where our DFT code's match a calculation with all the electrons."}, "notes": ["Sites are numbered by element in the order of the structure's list, and are given only where an element's atoms differ by 0.05 e or more.", "A Bader charge is not an oxidation state: in a salt it's usually smaller, and in an alloy it also counts how the atoms share the space.", "Our own script averages the atoms' charges, and gives any maximum of the density on a bond between two like atoms of a non-metal or metalloid to those atoms.", "Electrons between the atoms, as in an electride, count as an atom's unless the density has a maximum there.", "The values leave out spin–orbit coupling.", "The remaining notes are on the crystal's structure and ground state.", "r²SCAN can give a metal moments that are too large, or that the real one lacks, and can choose the wrong order."], "values": {"mean_charges_e": {"Hf": 1.47, "Co": -0.82, "Si": -1.06}, "charges_of_unlike_sites_e": {"Hf1": 1.56, "Hf2": 1.37, "Si1": -0.65, "Si2": -1.47}, "mean_basin_volumes_Å3": {"Hf": 14.2, "Co": 13.8, "Si": 17.4}}, "structure": {"cell": {"a": 9.708, "b": 3.882, "c": 9.315, "beta": 118.5}, "sites": [["Hf", "4i", 0.0025, 0, 0.1756], ["Hf", "4i", 0.1868, 0, 0.5998], ["Co", "4i", 0.275, 0, 0.1277], ["Si", "4i", 0.3558, 0, 0.9301], ["Si", "4i", 0.4864, 0, 0.6235]], "relaxed_in": "r²SCAN", "starting_structure": "a calculated one, made by putting other elements into a structure from the Materials Project or the Crystallography Open Database and relaxing it with the learned potential PET-OMat"}, "ground_state": {"method": "r²SCAN", "program": "our DFT code", "energy_above_hull_meV_per_atom": 0, "magnetic_order": "antiferromagnetic"}, "run_times": {"this_property": ["Our DFT code, r²SCAN single point with Bader charges (20 atoms, 320 k-points, spin-polarised): 1.7 min on 16 vCPUs (AMD EPYC)."]}}